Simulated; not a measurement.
{"formula": "InN", "space_group": "P6_3mc", "property": "sound speeds, the Debye temperature, and rough estimates of the thermal conductivity", "method": {"name": "Christoffel's equation for sound, starting from the crystal as relaxed in RPBE", "program": "dft", "run_in": "RPBE", "by_quantity": ["Debye temperature, longitudinal speed of sound, transverse speed of sound: RPBE, from the elastic constants"], "in_general": "The elastic constants, from strained cells in the ground state's own method, give the speeds and the Debye temperature. Cahill's model gives the conductivity of a glass, and Slack's formula a rough one for the crystal, with no scattering calculated and the anharmonicity guessed from Poisson's ratio. In our test on 51 measured crystals, with r²SCAN's elastic constants, Slack's was typically off by a factor of 2.6, either way. The ground state's own program gives the stresses. Our own scripts fit the elastic constants to them, and apply the published formulas."}, "structure": {"cell": {"a": 3.611, "c": 5.836}, "sites": [["In", "2b", "1/3", "2/3", 0], ["N", "2b", "1/3", "2/3", 0.3788]], "relaxed_in": "RPBE", "starting_structure": "a measured one from the Crystallography Open Database"}, "values": {"longitudinal_sound_speed_of_a_polycrystal_in_km/s": 5.3, "shear_sound_speed_of_a_polycrystal_in_km/s": 2.85, "Debye_mean_of_the_sound_speeds_in_km/s": 3.17, "highest_sound_speed_in_any_direction_in_km/s": 5.47, "lowest_sound_speed_in_any_direction_in_km/s": 2.68, "acoustic_impedance_of_a_polycrystal_in_MRayl": 34.4, "Debye_temperature_from_the_elastic_constants_in_K": 371, "least_lattice_thermal_conductivity_at_300_K_by_Cahill's_model_in_W/(m_K)": 0.85, "lattice_thermal_conductivity_at_300_K_by_Slack's_formula_in_W/(m_K)": null}, "notes_on_the_results": {"notes": ["Sound, from the elastic constants by the DFT code's RPBE: in a polycrystal 5.30 km/s lengthwise and 2.85 in shear, from a bulk modulus of 112 GPa, a shear modulus of 52.6 GPa and a density of 6.49 g/cm³. Its acoustic impedance is 34.4 MRayl.", "The three waves' speeds in km/s are 5.40, 2.86 and 2.68 along a; 5.47, 2.68 and 2.68 along c. Over all directions they range from 2.68 to 5.47.", "Debye temperature: 371 K, from a mean speed of 3.17 km/s, which is over the single crystal's directions and weights the slowest waves most.", "Cahill's model gives 0.85 W/(m K) at 300 K for the conductivity that its lattice would have as a glass, which is roughly the least that it could have.", "In RPBE it is a metal, whose electrons carry and scatter heat, so Slack's estimate is left out."]}, "run_times": {"this_calculation": ["RPBE relaxation in a fixed cell for the elastic constants, 4 runs (4 atoms, 5,200 k-points): from 8 s to 2.4 min (both of those: 3 steps) on 16 vCPUs, summing to 3.2 min."]}}